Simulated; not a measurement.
{"formula": "Rb3SbH2", "space_group": "P-1", "property": "effective masses", "method": {"name": "r²SCAN+rVV10 without spin–orbit coupling or phonons, as the bare bands' conductivity masses, averaged over each edge's carriers at 300 K", "program": "The DFT code and BoltzTraP2 26.3.1", "known_error": "We have no test on bands as narrow as its holes', whose masses depend strongly on the functional, and whose real carriers often hop as small polarons, while in our tests the electrons' masses of 12 semiconductors were 8% off HSE06's."}, "notes": ["A carrier's mass is the harmonic mean over directions.", "The distance to the next band is the least at one k-point, among the states within 0.1 eV of the edge.", "Spin–orbit coupling on its heavy atoms can change the masses markedly.", "Values are capped at 50 mₑ. A heavier mass is only rough, and the interpolation's noise can make it far too light.", "Coordinates of k are in the reciprocal axes of the conventional cell.", "The remaining notes are on the crystal's structure and ground state.", "The gap in r²SCAN+rVV10 is typically 20 to 30% too narrow, by our tests."], "values": {"electron_mass_mₑ": 0.43, "electron_masses_by_direction_mₑ": {"at 11° from c": 0.32, "at 10° from the normal to the ac plane": 0.36, "at 5° from a": 0.94}, "electron_density_of_states_mass_mₑ": 0.61, "effective_density_of_conduction_states_at_300_K_per_cm3": 1.2e+19, "conduction_bottom_at": "near k = (0.06, 0, −0.5)", "distance_to_the_next_conduction_band_eV": 0.1, "hole_mass_mₑ": 3.3, "hole_masses_by_direction_mₑ": {"along b": 1.4, "along a": 5.8, "normal to the ab plane": "over 50"}, "hole_density_of_states_mass_mₑ": 7.1, "effective_density_of_valence_states_at_300_K_per_cm3": 4.7e+20, "valence_top_at": "zone-boundary point k = (0.5, 0, −0.5)", "distance_to_the_next_valence_band_eV": 0.0}, "structure": {"cell": {"a": 4.889, "b": 5.752, "c": 13.694, "alpha": 93.73, "beta": 90.34, "gamma": 89.98}, "sites": [["Rb", "2i", 0.2465, 0.2638, 0.0926], ["Rb", "2i", 0.2488, 0.7891, 0.39], ["Rb", "2i", 0.2521, 0.6899, 0.6476], ["Sb", "2i", 0.2478, 0.2193, 0.8176], ["H", "2i", 0.2498, 0.277, 0.4678], ["H", "2i", 0.3955, 0.776, 0.1823]], "relaxed_in": "r²SCAN+rVV10", "starting_structure": "a calculated one from the Alexandria database"}, "ground_state": {"method": "r²SCAN+rVV10", "program": "dft", "energy_above_hull_meV_per_atom": 26, "magnetic_order": "none"}, "notes_on_the_results": {"notes": ["Holes, whose edge lies at the zone-boundary point k = (0.5, 0, −0.5): 1.36 mₑ along b, 5.83 along a and 240 normal to the ab plane, with a harmonic mean of 3.28. Their density-of-states mass, with all bands and valleys, is 7.09 mₑ. Two bands meet at the edge, to within 5 meV."]}, "run_times": {"this_property": ["r²SCAN+rVV10 single point with band energies, 5 runs (12 atoms, 24 k-points): from 13 s (bands at 254 k-points) to 29 s (bands at 320 k-points) on 16 vCPUs, summing to 94 s.", "r²SCAN+rVV10 single point with band energies (12 atoms, 24 k-points, bands at 2 k-points): 13 s on 4 vCPUs (Intel Xeon).", "BoltzTraP2, band interpolation and Boltzmann transport (12 atoms, 7 bands, 581 irreducible k-points): 8 s on 4 vCPUs (AMD EPYC).", "Together these used 26 vCPU-minutes."]}}